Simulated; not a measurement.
{"formula": "Li4GaIrO6", "space_group": "C2", "property": "relaxed structure and formation energy", "method": {"name": "r²SCAN", "program": "dft", "known_error": "On oxides and halides in our tests, it missed measured formation enthalpies by 0.07 eV per atom and volumes by 1% on average. Its competing phases and elements may have used any of our builds. Put on one zero, their energies agreed within 0.13 meV per atom in nine of ten, but about one magnetic run in fifty ended in another state."}, "notes": ["A learned potential took the relaxation's first steps, and DFT finished it. No distortion of lower symmetry was looked for, except any that an order of spins or orbitals brings, so the crystal may be unstable against one.", "The values with spin–orbit coupling rest on a further run, with no atom moved and the spins started along c. All the others leave it out.", "The hull is built from a list of measured and predicted phases of these elements, in the same method. Most of those were relaxed by a learned potential and then loosely by DFT, which in a few left the potential's cell as it was.", "In our tests the cohesive energies of 22 transition metals missed by 0.4 eV per atom on average, and a compound carries its elements' errors in proportion.", "A label such as Li1 counts that element's sites, in the structure's order.", "The formation energy is relative to bcc Li, α-Ga, fcc Ir and O₂ molecules.", "Our list of phases has no other structure of this formula, so none was compared.", "Its gap is called direct or indirect in the zone of the magnetic cell, which is twice as large as the crystal's primitive cell and folds its bands.", "Its two gaps alone don't show whether spin–orbit coupling has inverted the bands.", "The magnetic orders were compared without spin–orbit coupling, which is strong on Ir, and can change which is lowest.", "r²SCAN can choose the wrong magnetic order, or give one to a crystal that really has none."], "caution": "Some of these results are doubtful; see the notes after them.", "values": {"formation_energy_eV_per_atom": -1.82, "energy_above_hull_meV_per_atom": 25, "cohesive_energy_eV_per_atom": 4.6, "band_gap_eV": 0.14, "gap_is_direct": false, "least_direct_gap_eV": 0.16, "density_g_per_cm3": 5.99, "volume_Å3_per_atom": 8.9, "magnetic_order": "antiferromagnetic", "kind_of_order_is_decided_in_this_method": true, "net_moment_μB_per_formula_unit": 0.0, "formation_energy_with_spin_orbit_eV_per_atom": -1.829, "band_gap_with_spin_orbit_eV": 0.06, "dimensions_of_bonding": 3, "is_polar": true, "nearest_neighbours_Å": {"Ir–O": 1.94, "Ga–O": 1.98, "Li–O": 2.03}, "neighbours": {"Li1, Li2 and Li3": "6 O at 2.03 to 2.19 Å [LiO₆ octahedron, angles 83 to 97°]", "Li4": "6 O (2 at 2.07, 2 at 2.10 and 2 at 2.13 Å) [LiO₆ octahedron, angles 84 to 95°]", "Ga": "6 O (2 at 1.98, 2 at 1.99 and 2 at 2.01 Å) [GaO₆ octahedron, angles 83 to 93°]", "Ir": "6 O (2 at 1.94, 2 at 1.99 and 2 at 2.00 Å) [IrO₆ octahedron, angles 85 to 93°]", "O1, O2 and O3": "1 Ir at 1.94 to 2.00 Å, 1 Ga at 1.98 to 2.01 Å and 4 Li at 2.03 to 2.19 Å"}, "shortest_distances_of_other_pairs_Å": {"Li–Li": 2.84, "Li–Ga": 2.9, "Li–Ir": 2.92, "Ga–Ir": 2.93}, "lowest_mixture_of_other_formulas": [{"formula": "Li3IrO4", "space_group": "C2/m", "share_of_atoms": 0.667, "formation_energy_eV_per_atom": -1.658, "structure_is_from": "OQMD"}, {"formula": "LiGaO2", "space_group": "Pna2_1", "share_of_atoms": 0.333, "formation_energy_eV_per_atom": -2.217, "structure_is_from": "the Materials Project"}], "energy_above_that_mixture_meV_per_atom": 25}, "structure": {"cell": {"a": 5.06, "b": 8.864, "c": 5.049, "beta": 109.32}, "sites": [["Li", "2a", 0, 0, 0], ["Li", "2a", 0, 0.3209, 0], ["Li", "2a", 0, 0.6687, 0], ["Li", "2b", 0, 0.1681, 0.5], ["Ga", "2b", 0, 0.8289, 0.5], ["Ir", "2b", 0, 0.4988, 0.5], ["O", "4c", 0.2255, 0.6638, 0.734], ["O", "4c", 0.2426, 0.4895, 0.2731], ["O", "4c", 0.2482, 0.8392, 0.2692]], "relaxed_in": "r²SCAN", "before_relaxation": {"source": "a calculated one from the Open Quantum Materials Database", "space_group": "C2", "cell": {"a": 5.11, "b": 8.834, "c": 5.077, "beta": 109.89}, "sites": [["Li", "2a", 0, 0, 0], ["Li", "2a", 0, 0.3207, 0], ["Li", "2a", 0, 0.6597, 0], ["Li", "2b", 0, 0.1602, 0.5], ["Ga", "2b", 0, 0.827, 0.5], ["Ir", "2b", 0, 0.4931, 0.5], ["O", "4c", 0.2291, 0.6593, 0.7351], ["O", "4c", 0.245, 0.4862, 0.2683], ["O", "4c", 0.2486, 0.8355, 0.2674]]}}, "notes_on_the_results": {"notes": ["Through their 6 O, Li1 to Li3 each share edges with 8 Li, 2 Ga and 2 Ir, and corners with 2 Li (Li–O–Li 172 to 174°), 2 Ga and 2 Ir. Through its 6 O, Li4 shares edges with 6 Li, 3 Ga and 3 Ir, and corners with 6 Li (Li–O–Li 172 to 174°). Through its 6 O, Ga shares edges with 9 Li and 3 Ir, and corners with 6 Li. Through its 6 O, Ir shares edges with 9 Li and 3 Ga, and corners with 6 Li.", "Without a U, the gap in r²SCAN of a compound with moments on an open d shell can be several times too narrow.", "By the formula's charges, its Ir has four 5d electrons, and in an octahedron spin–orbit coupling usually leaves such an ion with no moment (J = 0). So the real crystal may well have no moments on Ir, and no order of them. In our tests K₂OsBr₆ and Ba₂YIrO₆ kept their moments even with the coupling, though both are really non-magnetic (Warzanowski et al., doi:10.1103/PhysRevB.108.125120, 2023; and Hammerath et al., arXiv:1707.06027, 2017)."]}, "run_times": {"relaxation_and_ground_state": ["The learned potential PET-MAD, first guess at the structure, which DFT may not use (12 atoms): 8 s on 4 vCPUs (AMD EPYC).", "r²SCAN single point, 4 runs (12 atoms): from 10 s (192 k-points, light settings) to 21 s (100 k-points, spin-polarised) on 4 vCPUs, summing to 59 s.", "r²SCAN single point, 11 runs (spin-polarised): from 7 s (12 atoms, 288 k-points, light settings) to 78 s (24 atoms, 500 k-points) on 16 vCPUs, summing to 4.5 min.", "r²SCAN relaxation, 3 runs (spin-polarised): from 39 s (24 atoms, 96 k-points, 7 steps) to 1.9 min (24 atoms, 500 k-points, 5 steps) on 16 vCPUs (Intel Xeon), summing to 3.3 min.", "r²SCAN single point with band energies, 4 runs (24 atoms, spin-polarised): from 16 s (60 k-points, bands at 13 k-points) to 85 s (500 k-points, bands at 42 k-points) on 16 vCPUs (Intel Xeon), summing to 4.3 min.", "r²SCAN+SOC single point with band energies, 2 runs (24 atoms, 60 k-points): 39 s (bands at 13 k-points) and 1.9 min (with a search for the band edges over many further k-points) on 16 vCPUs (Intel Xeon).", "Together these used 4.0 vCPU-hours."]}}